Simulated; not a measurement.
{"formula": "Ba3OSe2", "space_group": "C2/c", "property": "spin–orbit splittings at the band edges", "method": {"name": "r²SCAN with spin–orbit coupling", "program": "dft", "known_error": "In our tests on 11 semiconductors with no atom heavier than tellurium, r²SCAN's split-off energies were typically 5% under the measured ones (in Carrier and Wei, arXiv:cond-mat/0403409), while its gaps are usually too narrow, and its spin splittings have had only one test against measurement (Sakano et al., arXiv:1205.3005)."}, "notes": ["The bands, and so the gap, were made self-consistent with spin–orbit coupling, with no atom moved.", "The crystal has an inversion, which with time reversal keeps every level twofold, so no band's spins are split.", "Coordinates of k are in the reciprocal axes of the conventional cell.", "The remaining notes are on the crystal's structure and ground state.", "The gap in r²SCAN+rVV10 is typically 20 to 30% too narrow, by our tests."], "structure": {"cell": {"a": 7.007, "b": 14.212, "c": 15.691, "beta": 94.71}, "sites": [["Ba", "4e", 0, 0.0137, 0.25], ["Ba", "4e", 0, 0.4003, 0.25], ["Ba", "8f", 0.185, 0.3245, 0.8684], ["Ba", "8f", 0.2363, 0.0975, 0.5318], ["O", "8f", 0.2224, 0.4958, 0.8416], ["Se", "8f", 0.2203, 0.2069, 0.3427], ["Se", "8f", 0.241, 0.1019, 0.9273]], "relaxed_in": "r²SCAN+rVV10", "starting_structure": "a calculated one from the Alexandria database"}, "values": {"r²SCAN_gap_without_the_coupling_eV": 3.03, "r²SCAN_gap_with_the_coupling_eV": 2.96, "valence_top_at": "Γ", "conduction_bottom_at": "near k = (0, 0.75, 0)", "valence_spin_splitting_meV": 0, "valence_spin_splitting_coefficient_α_eV_Å": 0, "conduction_spin_splitting_meV": 0, "conduction_spin_splitting_coefficient_α_eV_Å": 0}, "ground_state": {"method": "r²SCAN+rVV10", "program": "dft", "energy_above_hull_meV_per_atom": 71, "magnetic_order": "none"}, "notes_on_the_results": {"notes": ["Without the coupling, neither edge is a threefold level that lies clear of the other bands, so no split-off energy is given."]}, "run_times": {"this_property": ["r²SCAN single point (24 atoms, 16 k-points): 20 s on 4 vCPUs (AMD EPYC).", "r²SCAN single point (24 atoms, 75 k-points): 18 s on 16 vCPUs (AMD EPYC).", "r²SCAN single point with band energies, 3 runs (24 atoms, 16 k-points): from 12 s (bands at 9 k-points) to 22 s (bands at 39 k-points) on 16 vCPUs (AMD EPYC), summing to 47 s.", "r²SCAN+SOC single point with band energies (24 atoms, 16 k-points, with a search for the band edges over many further k-points): 43 s on 16 vCPUs (AMD EPYC).", "Together these used 30 vCPU-minutes."]}}